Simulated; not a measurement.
{"formula": "CH4FMgNa3O7P2", "space_group": "P2_1/m", "property": "relaxed structure and formation energy", "method": {"name": "r²SCAN+rVV10", "program": "dft", "known_error": "On molecular and organic crystals with hydrogen in our tests, none with a Hubbard U, it put 14 formation energies 0.1 eV per atom below their measured enthalpies, and made volumes 5% too small, on average. Its competing phases and elements may have used any of our builds. Put on one zero, their energies agreed within 0.13 meV per atom in nine of ten, but about one magnetic run in fifty ended in another state."}, "notes": ["A learned potential took the relaxation's first steps, and DFT finished it. No distortion of lower symmetry was looked for, except any that an order of spins or orbitals brings, so the crystal may be unstable against one.", "The hull is built from a list of measured and predicted phases of these elements, in the same method. Most of those were relaxed by a learned potential and then loosely by DFT, which in a few left the potential's cell as it was.", "The formation energy leaves out zero-point energy, which matters with so much hydrogen.", "An organic compound can lie far above the hull and still keep, since its bonds change only over high barriers.", "The groups are judged by their atoms' distances, and leave out bonds to metals.", "A label such as Na1 counts that element's sites, in the structure's order.", "The gap in r²SCAN+rVV10 is typically 20 to 30% too narrow, by our tests."], "values": {"formation_energy_eV_per_atom": -2.001, "energy_above_hull_meV_per_atom": 49, "cohesive_energy_eV_per_atom": 4.64, "band_gap_eV": 5.69, "gap_is_direct": true, "least_direct_gap_eV": 5.69, "density_g_per_cm3": 2.53, "volume_Å3_per_atom": 10.44, "magnetic_order": "none", "covalent_groups_of_non_metals_per_formula_unit": {"H2O": 1, "CH2O6P2": 1}, "dimensions_of_bonding": 3, "is_polar": false, "nearest_neighbours_Å": {"H–O": 0.99, "H–C": 1.09, "P–O": 1.52, "Mg–F": 1.93, "Na–F": 2.17, "Na–O": 2.26}, "neighbours": {"Na1": "1 F at 2.17 Å and 4 O (1 at 2.26, 1 at 2.27 and 2 at 2.45 Å)", "Na2": "6 O at 2.32 to 2.79 Å [1 more O at 3.14 Å]", "Mg": "2 F at 1.93 Å and 4 O (2 at 2.08 and 2 at 2.13 Å) [MgF₂O₄ octahedron]", "H1": "1 O at 0.99 Å, facing 1 O at 1.69 Å (O–H···O 163°)", "H2": "1 C at 1.09 Å", "C": "2 H at 1.09 Å (106° apart) and 2 P at 1.81 and 1.82 Å (P–C–P 115°)", "P1 and P2": "3 O at 1.52 to 1.54 Å and 1 C at 1.81 to 1.82 Å", "O1": "2 H at 0.99 Å (103° apart) and 4 Na (2 at 2.50 and 2 at 2.79 Å)", "O2 and O3": "1 P at 1.52 Å and 3 Na at 2.26 to 2.37 Å", "O4": "1 P at 1.54 Å, 1 Mg at 2.13 Å and 1 Na at 2.47 Å", "O5": "1 P at 1.54 Å, 1 Mg at 2.08 Å and 2 Na at 2.32 and 2.45 Å", "F": "2 Mg at 1.93 Å (133° apart) and 1 Na at 2.17 Å"}, "shortest_distances_of_other_pairs_Å": {"Na–Na": 3.26, "Na–Mg": 3.28, "Mg–Mg": 3.55}, "lowest_mixture_of_other_formulas": [{"formula": "Na2Mg(PO4)F", "space_group": "Pbcn", "share_of_atoms": 0.474, "formation_energy_eV_per_atom": -2.83, "structure_is_from": "the Materials Project"}, {"formula": "CH4", "space_group": "I-43m", "share_of_atoms": 0.263, "formation_energy_eV_per_atom": -0.258, "structure_is_from": "the Materials Project"}, {"formula": "NaPO3", "space_group": "P-1", "share_of_atoms": 0.263, "formation_energy_eV_per_atom": -2.44, "structure_is_from": "the Materials Project"}], "energy_above_that_mixture_meV_per_atom": 49}, "structure": {"cell": {"a": 7.908, "b": 7.092, "c": 8.043, "beta": 118.43}, "sites": [["Na", "2e", 0.3861, 0.25, 0.2584], ["Na", "4f", 0.2017, 0.012, 0.48], ["Mg", "2a", 0, 0, 0], ["H", "4f", 0.1179, 0.1415, 0.7262], ["H", "4f", 0.4789, 0.1264, 0.9246], ["C", "2e", 0.5674, 0.25, 0.9382], ["P", "2e", 0.6224, 0.25, 0.7438], ["P", "2e", 0.774, 0.25, 0.1728], ["O", "2e", 0.0965, 0.25, 0.6419], ["O", "2e", 0.4344, 0.25, 0.5595], ["O", "2e", 0.6935, 0.25, 0.3114], ["O", "4f", 0.1055, 0.5735, 0.8091], ["O", "4f", 0.2602, 0.5702, 0.2328], ["F", "2e", 0.1025, 0.25, 0.013]], "relaxed_in": "r²SCAN+rVV10", "before_relaxation": {"source": "a measured one from the Crystallography Open Database", "space_group": "P2_1/m", "cell": {"a": 7.996, "b": 7.152, "c": 8.1, "beta": 118.73}, "sites": [["Na", "2e", 0.3887, 0.25, 0.2584], ["Na", "4f", 0.2046, 0.0115, 0.4809], ["Mg", "2a", 0, 0, 0], ["H", "4f", 0.1158, 0.1586, 0.7249], ["H", "4f", 0.4987, 0.1311, 0.9244], ["C", "2e", 0.5708, 0.25, 0.9386], ["P", "2e", 0.6254, 0.25, 0.7453], ["P", "2e", 0.778, 0.25, 0.1729], ["O", "2e", 0.1012, 0.25, 0.6464], ["O", "2e", 0.4385, 0.25, 0.5619], ["O", "2e", 0.6968, 0.25, 0.3086], ["O", "4f", 0.1044, 0.575, 0.8091], ["O", "4f", 0.2595, 0.5723, 0.2332], ["F", "2e", 0.1022, 0.25, 0.0163]]}}, "measured": ["Measured at an unlisted temperature: a = 7.996 Å, b = 7.152 Å, c = 8.100 Å and β = 118.73° (Distler et al., Journal of the Chemical Society, Dalton Transactions, 1999; COD 7027217). The relaxed volume is 2.3% smaller. In the measured cell, the relaxed fractional coordinates put every atom but H within 0.05 Å of its measured place, and every H within 0.17 Å. A measured place of H is often rough, above all where it was found with X-rays, which hardly see H and put it too near the atom that it is bonded to."], "notes_on_the_results": {"notes": ["Through its 4 O and 1 F, Na1 shares edges with 2 Na and 2 Mg, and corners with 2 Na (Na–O–Na 97°) and 4 P. Through its 6 O, Na2 shares edges with 4 Na and 1 Mg, and corners with 3 Na (Na–O–Na 97 to 135°) and 4 P. Through its 4 O and 2 F, Mg shares edges with 4 Na, and corners with 2 Mg (Mg–F–Mg 133°) and 4 P. Through its 1 C and 3 O, P1 shares corners with 7 Na, 2 Mg and 1 P (P–C–P 115°). Through its 1 C and 3 O, P2 shares corners with 5 Na, 2 Mg and 1 P (P–C–P 115°).", "The formation energy is relative to bcc Na, hcp Mg, H₂ molecules, graphite, black P (measured enthalpies usually start from red P or else from white P, which lies higher), O₂ molecules and F₂ molecules.", "No other structure of this formula was found to lie lower.", "No moments survive from a start with parallel spins.", "The band gap is direct, at Γ."]}, "run_times": {"relaxation_and_ground_state": ["The learned potential PET-MAD, first guess at the structure, which DFT may not use (38 atoms): 23 s on 4 vCPUs (AMD EPYC).", "r²SCAN+rVV10 single point, 2 runs (38 atoms): 12 s (96 k-points) and 15 s (36 k-points, spin-polarised) on 16 vCPUs (AMD EPYC).", "r²SCAN+rVV10 relaxation (38 atoms, 36 k-points, 6 steps): 15 s on 16 vCPUs (AMD EPYC).", "r²SCAN+rVV10 single point with band energies, 2 runs (38 atoms, 36 k-points): 8 s (bands at 5 k-points) and 20 s (bands at 73 k-points) on 16 vCPUs (AMD EPYC).", "Together these used 20 vCPU-minutes."]}}